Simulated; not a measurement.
{"formula": "Ba2AgAu7", "space_group": "P-4m2", "property": "orbital make-up of the electronic states", "method": {"name": "r²SCAN, with Löwdin's projections of the states", "program": "our DFT code", "known_error": "In our tests on 61 crystals, our DFT code and VASP agreed within 0.05 eV on a centre and 1 point on a share nine times in ten, but another choice of orbitals often changes a share by 10 to 60% of itself, and typically moves a centre by 0.1 eV, or by 0.3 for an early metal's d and 0.7 for a metal's p."}, "notes": ["Our DFT code projects the states on free atoms' orbitals, made orthogonal by Löwdin's method, and our own script averages over energy, so counts and shares are approximate.", "A shell's centre is the mean energy of the middle 80% of its filled states, over all its element's atoms, and its marks are the means around their 10% and 90% points. Its count includes its share of the bonds, so a formally empty shell has one too.", "Energies are from the Fermi level, and states are counted down to −12 eV, or −17 for Ba 5p. A shell may have gaps between its marks, so its centre is a mean and needn't be a level. Weight in a distant band can pull a mark far out, and the centre too.", "Densities of states are of both spins, and are converged to about 5%, except beside narrow peaks and in dips. Those at the Fermi level are averaged over about 0.1 eV, so beside a steep edge they take in its tail.", "The empty d shell of Ba is projected on for the shares, and not for the counts.", "The d shell of Ba is wide enough to take in part of the neighbours' states, so its weight at the Fermi level can be too high.", "These states are calculated without spin–orbit coupling, which would split Au 5d and Ba 5p."], "caution": "Some of these results are doubtful; see the notes after them.", "values": {"filled_shells": {"Ba 5p": {"electrons_per_atom": 6.0, "centre_eV": -13.84, "lower_mark_eV": -14.0, "upper_mark_eV": -13.7}, "Ag 4d": {"electrons_per_atom": 9.9, "centre_eV": -4.55, "lower_mark_eV": -5.7, "upper_mark_eV": -3.1}, "Au 5d": {"electrons_per_atom": 9.8, "centre_eV": -4.29, "lower_mark_eV": -5.7, "upper_mark_eV": -2.6}}, "states_at_the_fermi_level_per_eV_per_atom": 0.23, "mean_states_per_eV_per_atom_in_ranges_from_the_fermi_level": {"−1.5 to 0 eV": 0.27, "−0.3 to 0 eV": 0.2, "0 to 0.3 eV": 0.33, "0 to 1.5 eV": 0.44}, "shares_at_the_fermi_level_percent": {"Ba 5d": 25, "Au 5d": 16, "Ag 4d": 1, "the rest": 58}, "states_at_the_fermi_level_per_eV_per_atom_of_its_element": {"Ba 5d": 0.29, "Ag 4d": 0.03, "Au 5d": 0.053}}, "structure": {"cell": {"a": 4.549, "c": 11.753}, "sites": [["Ba", "2g", 0, 0.5, 0.2547], ["Ag", "1a", 0, 0, 0], ["Au", "1b", 0.5, 0.5, 0], ["Au", "1c", 0.5, 0.5, 0.5], ["Au", "1d", 0, 0, 0.5], ["Au", "2g", 0, 0.5, 0.6375], ["Au", "2g", 0, 0.5, 0.8637]], "relaxed_in": "r²SCAN", "starting_structure": "a calculated one from the Alexandria database"}, "ground_state": {"method": "r²SCAN", "program": "our DFT code", "energy_above_hull_meV_per_atom": 44, "magnetic_order": "none"}, "notes_on_the_results": {"notes": ["Within 1.5 eV of the Fermi level the density of states, per eV and atom and averaged over about 0.1 eV, is highest (0.57) at the upper end of that range. Within 1.5 eV of the Fermi level it is lowest (0.18) at −0.40 eV.", "The rest of the states lies in shells that aren't named, such as most elements' outer s, or in no orbital, as between the atoms. At the Fermi level it is so large that the named shells are a poor description. Most metals' empty p shells aren't projected on, so their neighbours' counts and shares take in part of that weight."]}, "run_times": {"this_property": ["Our DFT code, r²SCAN single point with density of states, 2 runs (10 atoms, 192 k-points, 1,350-point k-mesh for the density of states): 37 to 40 s each on 16 vCPUs (AMD EPYC).", "Of these, the runs added for the analysis of the shells (methods run: r²SCAN) used 11 vCPU-minutes.", "Of these, the runs added for the analysis of the Fermi level (methods run: r²SCAN) used 9.9 vCPU-minutes.", "A calculation may also rest on runs that weren't added for it."]}}